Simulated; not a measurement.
{"formula": "Sr3Cu2Sc2O5S2", "space_group": "I4/mmm", "property": "surface energy and band edges", "of": {"face": "(1 0 3)", "terminations": ["Sr, with CuO (out of CuScO2) at 0.66 Å and S at 1.24 Å beneath it as cut", "ScO (out of CuScO2), with O at 0.90 Å beneath it as cut"]}, "method": {"name": "r²SCAN on a slab, with HSE06 for the band edges that are marked so", "program": "dft", "known_error": "In our tests on ten faces, ionisation energies were on average 0.4 eV off in HSE06 and 0.8 in r²SCAN, and up to 1.1 and 1.7 too low (MgO), and seven faces' affinities 0.3 and 0.4 eV off on average, and up to 0.9 and 1.2; the surface energy is untested."}, "notes": ["The band edges are the crystal's own, and leave out the face's states in the gap, which either side may hold.", "The cut isn't flat, but goes round some atoms.", "The cut breaks 10.3 Sr–O (2.53 to 3.03 Å), 6.9 Sr–S (3.21 Å), 3.4 Cu–S (2.42 Å), 3.4 Sc–O (2.05 Å) and 1.7 Sc–S (3.19 Å) bonds per nm², besides 3.4 Cu–Cu (2.88 Å) contacts, for the two new faces together.", "The slab's two sides differ, so its energy and stress are their means, and any pair of numbers is in the order of the terminations.", "The slab is bare and stoichiometric. A learned potential (PET-OMat) chose its cut and starting positions, from which r²SCAN relaxed it, with its middle held. A reconstruction may have been missed.", "The remaining notes are on the crystal's structure and ground state.", "r²SCAN puts Cu's and Ag's filled d levels too high, so such a compound's gap is typically 0.8 to 1.5 eV too narrow, and can close."], "caution": "Some of these results are doubtful; see the notes after them.", "values": {"mean_surface_energy_J_per_m2": 0.88, "ionisation_energy_eV": [2.88, 3.44], "electron_affinity_eV": [0.63, 1.18], "ionisation_energy_hse06_eV": [3.48, 3.99], "electron_affinity_hse06_eV": [0.39, 0.9], "filled_surface_states_above_valence_top_eV": 0.37, "empty_surface_states_below_conduction_bottom_eV": 0.5, "mean_tensile_surface_stress_averaged_over_directions_N_per_m": 1.5, "outer_atoms_move_out_from_slab_middle_A": [{"Sr": -0.18}, {"Sc": -0.13, "O": 0.13}]}, "structure": {"cell": {"a": 4.068, "c": 25.936}, "sites": [["Sr", "2a", 0, 0, 0], ["Sr", "4e", 0, 0, 0.1445], ["Cu", "4d", 0, 0.5, 0.25], ["Sc", "4e", 0, 0, 0.4237], ["O", "2b", 0, 0, 0.5], ["O", "8g", 0, 0.5, 0.0864], ["S", "4e", 0, 0, 0.3009]], "relaxed_in": "r²SCAN", "starting_structure": "a measured one from the Crystallography Open Database", "slab": {"atoms": 70, "thickness_A": 18.4, "surface_cell": {"a": 4.07, "b": 14.48, "gamma": 98.1}}}, "ground_state": {"method": "r²SCAN", "program": "dft", "energy_above_hull_meV_per_atom": 46, "magnetic_order": "none"}, "notes_on_the_results": {"notes": ["The lowest of the face's empty states lies only 1.12 eV under the lower of the two vacuum levels. If it's on that side, it may reach well outside the face.", "Another cut of this face gives 0.86 J/m²."]}, "run_times": {"this_property": ["The learned potential PET-OMat, first guess at the structure, which DFT may not use (14 atoms): 10 s on 4 vCPUs (AMD EPYC).", "The learned potential PET-OMat, screening and relaxations of candidate slabs, 3 runs (at most 128 atoms): from 2.5 min (1 face) to 7.7 min (14 faces) on 16 vCPUs, summing to 13 min.", "r²SCAN relaxation in a fixed cell (28 atoms, 9 k-points, cell with vacuum, 5 steps): 51 s on 4 vCPUs (Intel Xeon Platinum 8375C).", "r²SCAN relaxation in a fixed cell (84 atoms, 4 k-points, cell with vacuum, 7 steps): 7 s on one H100 GPU.", "r²SCAN single point, 4 runs: from 27 s (28 atoms, 32 k-points) to 44 s (28 atoms, 16 k-points, cell with vacuum) on 4 vCPUs, summing to 2.3 min.", "r²SCAN single point (84 atoms, 6 k-points, cell with vacuum): 48 s on 16 vCPUs (AMD EPYC).", "r²SCAN relaxation in a fixed cell, 8 runs (cell with vacuum): from 14 s (56 atoms, 9 k-points, 6 steps) to 8.1 min (140 atoms, 4 k-points, 7 steps) on 16 vCPUs, summing to 20 min.", "r²SCAN single point, 12 runs (cell with vacuum): from 14 s (42 atoms, 10 k-points) to 2.5 min (140 atoms, 6 k-points) on 16 vCPUs, summing to 11 min.", "r²SCAN single point, 5 runs: from 13 s (14 atoms, 70 k-points) to 47 s (42 atoms, 3 k-points, cell with vacuum) on 4 vCPUs, summing to 2.3 min.", "r²SCAN single point with band energies, 5 runs (cell with vacuum): from 76 s (56 atoms, 16 k-points, bands at 28 k-points) to 5.3 min (140 atoms, 6 k-points, bands at 17 k-points) on 16 vCPUs, summing to 12 min.", "r²SCAN single point with band energies (14 atoms, 49 k-points, bands at 1 k-point): 5 s on 4 vCPUs (AMD EPYC).", "HSE06 single point, 6 runs: from 18 s (14 atoms, 49 k-points) to 3.0 min (84 atoms, 2 k-points, cell with vacuum) on 16 vCPUs, summing to 8.8 min.", "Together these used 18 vCPU-hours and 7 s of an H100.", "These runs were for 5 cuts of its faces together."]}}